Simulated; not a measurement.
{"series": "Wet etching by water, with 1 further water molecule: MH₂ with two M′H₃ groups, one of which leaves", "what_changes": "the elements M and M′", "about": "These values are gathered from the members' own records, and the series may have further members that aren't given here. A pair of members is compared in the methods that have both. The methods disagree on it if two put it in opposite orders, each by more than any stated margin, and it's otherwise too close to tell if one is within that margin. Signs are counted likewise. A percentage is null where the mean size is within the margin. Agreement between methods doesn't show that they're right.", "quantities": [{"quantity": "the free-energy barrier at 25 °C, in kJ/mol, as the largest rise from the separate reactants, their complex or an intermediate", "methods_and_checks": ["Each cluster is a free molecule, whose name gives the bond that breaks after a dash, or as atoms 1 and 2 of its SMILES, and one step's rate isn't a film's etch rate. The functionals' values are def2-TZVPD single points by PySCF 2.15.1, in SMD water unless another continuum is named, on B3LYP-D4's structures, which a learned potential proposed, and with B3LYP-D4's vibrations. Any CCSD(T) is Psi4 1.11's DLPNO, with MP2's correction to the basis limit and ωB97M-V's solvation. The separate reactants are the cluster alone, and the etchant with its waters, each at 1 mol/L but for water, which is pure. Every method's barrier is along the path whose top is the lowest found by ωB97M-V, though it may start from a minimum beside that path, and every method's highest free energy is on that same path, which needn't be the lowest by the other methods. These calculations missed their check against measurements. ωB97M-V's barriers are 13 kJ/mol (17%) off on average for molecules in water, and order 49 of 53 clearly different pairs rightly, but its differences are about as far off as the measured ones are large. Against films' etch rates it's 27 kJ/mol (30%) off for Si, Ge and their compounds, and 44 (54%) too low for metals' oxides. It orders only 24 of 35 clear pairs of films rightly, and wrongly makes nitride faster than silica in dilute HF, and Ge slower than Si in H₂O₂."], "members": [{"member": "SiH₂(SiH₃)–SiH₃", "note": "Direct.", "ωB97M-V": 158.5, "PBE0-D3(BJ)": 156.1, "r²SCAN-D4": 154.2, "LC-ωPBE-D3(BJ)": 172.7, "CCSD(T)": 172.7, "ωB97M-V in C-PCM": 161.5}, {"member": "SiH₂(GeH₃)–GeH₃", "note": "Direct.", "ωB97M-V": 142.5, "PBE0-D3(BJ)": 141.6, "r²SCAN-D4": 136.5, "LC-ωPBE-D3(BJ)": 158.5, "CCSD(T)": 153.9, "ωB97M-V in C-PCM": 143.4}, {"member": "GeH₂(SiH₃)–SiH₃", "note": "Direct.", "ωB97M-V": 207.6, "PBE0-D3(BJ)": 201.0, "r²SCAN-D4": 201.2, "LC-ωPBE-D3(BJ)": 222.7, "CCSD(T)": 224.3, "ωB97M-V in C-PCM": 210.1}, {"member": "GeH₂(GeH₃)–GeH₃", "note": "Direct. Its record lists a doubt.", "ωB97M-V": 191.4, "PBE0-D3(BJ)": 186.7, "r²SCAN-D4": 183.2, "LC-ωPBE-D3(BJ)": 209.0, "ωB97M-V in C-PCM": 192.0}], "agreement": {"margin": 4.0, "all methods": {"on_each_member's_sign": {"agree": 4, "disagree": 0}, "on_each_pair's_order": {"agree": 6, "disagree": 0}}, "PBE0-D3(BJ) against ωB97M-V": {"on_each_member's_sign": {"agree": 4, "disagree": 0}, "on_each_pair's_order": {"agree": 6, "disagree": 0}, "mean_difference": -3.65, "mean_absolute_difference_as_percent_of_the_mean_size": 2.1, "mean_absolute_difference_in_changes_between_members_as_percent_of_their_mean_size": 8.5}, "r²SCAN-D4 against ωB97M-V": {"on_each_member's_sign": {"agree": 4, "disagree": 0}, "on_each_pair's_order": {"agree": 6, "disagree": 0}, "mean_difference": -6.23, "mean_absolute_difference_as_percent_of_the_mean_size": 3.6, "mean_absolute_difference_in_changes_between_members_as_percent_of_their_mean_size": 5.3}, "LC-ωPBE-D3(BJ) against ωB97M-V": {"on_each_member's_sign": {"agree": 4, "disagree": 0}, "on_each_pair's_order": {"agree": 6, "disagree": 0}, "mean_difference": 15.7, "mean_absolute_difference_as_percent_of_the_mean_size": 9.0, "mean_absolute_difference_in_changes_between_members_as_percent_of_their_mean_size": 4.9}, "ωB97M-V in C-PCM against ωB97M-V": {"on_each_member's_sign": {"agree": 4, "disagree": 0}, "on_each_pair's_order": {"agree": 6, "disagree": 0}, "mean_difference": 1.75, "mean_absolute_difference_as_percent_of_the_mean_size": 1.0, "mean_absolute_difference_in_changes_between_members_as_percent_of_their_mean_size": 3.9}, "CCSD(T) against ωB97M-V": {"on_each_member's_sign": {"agree": 3, "disagree": 0}, "on_each_pair's_order": {"agree": 3, "disagree": 0}, "mean_difference": 14.1, "mean_absolute_difference_as_percent_of_the_mean_size": 8.3, "mean_absolute_difference_in_changes_between_members_as_percent_of_their_mean_size": 8.1}}}, {"quantity": "the path's highest free energy above the separate reactants at 25 °C, in kJ/mol", "methods_and_checks": ["Each cluster is a free molecule, whose name gives the bond that breaks after a dash, or as atoms 1 and 2 of its SMILES, and one step's rate isn't a film's etch rate. The functionals' values are def2-TZVPD single points by PySCF 2.15.1, in SMD water unless another continuum is named, on B3LYP-D4's structures, which a learned potential proposed, and with B3LYP-D4's vibrations. Any CCSD(T) is Psi4 1.11's DLPNO, with MP2's correction to the basis limit and ωB97M-V's solvation. The separate reactants are the cluster alone, and the etchant with its waters, each at 1 mol/L but for water, which is pure. Every method's barrier is along the path whose top is the lowest found by ωB97M-V, though it may start from a minimum beside that path, and every method's highest free energy is on that same path, which needn't be the lowest by the other methods. These calculations missed their check against measurements. ωB97M-V's barriers are 13 kJ/mol (17%) off on average for molecules in water, and order 49 of 53 clearly different pairs rightly, but its differences are about as far off as the measured ones are large. Against films' etch rates it's 27 kJ/mol (30%) off for Si, Ge and their compounds, and 44 (54%) too low for metals' oxides. It orders only 24 of 35 clear pairs of films rightly, and wrongly makes nitride faster than silica in dilute HF, and Ge slower than Si in H₂O₂."], "members": [{"member": "SiH₂(SiH₃)–SiH₃", "ωB97M-V": 158.5, "PBE0-D3(BJ)": 156.1, "r²SCAN-D4": 154.2, "LC-ωPBE-D3(BJ)": 172.7, "CCSD(T)": 172.7, "ωB97M-V in C-PCM": 161.5}, {"member": "SiH₂(GeH₃)–GeH₃", "ωB97M-V": 142.5, "PBE0-D3(BJ)": 141.6, "r²SCAN-D4": 136.5, "LC-ωPBE-D3(BJ)": 158.5, "CCSD(T)": 153.9, "ωB97M-V in C-PCM": 143.4}, {"member": "GeH₂(SiH₃)–SiH₃", "ωB97M-V": 207.6, "PBE0-D3(BJ)": 201.0, "r²SCAN-D4": 201.2, "LC-ωPBE-D3(BJ)": 222.7, "CCSD(T)": 224.3, "ωB97M-V in C-PCM": 210.1}, {"member": "GeH₂(GeH₃)–GeH₃", "ωB97M-V": 191.4, "PBE0-D3(BJ)": 186.7, "r²SCAN-D4": 183.2, "LC-ωPBE-D3(BJ)": 209.0, "ωB97M-V in C-PCM": 192.0}], "agreement": {"margin": 4.0, "all methods": {"on_each_member's_sign": {"agree": 4, "disagree": 0}, "on_each_pair's_order": {"agree": 6, "disagree": 0}}, "PBE0-D3(BJ) against ωB97M-V": {"on_each_member's_sign": {"agree": 4, "disagree": 0}, "on_each_pair's_order": {"agree": 6, "disagree": 0}, "mean_difference": -3.65, "mean_absolute_difference_as_percent_of_the_mean_size": 2.1, "mean_absolute_difference_in_changes_between_members_as_percent_of_their_mean_size": 8.5}, "r²SCAN-D4 against ωB97M-V": {"on_each_member's_sign": {"agree": 4, "disagree": 0}, "on_each_pair's_order": {"agree": 6, "disagree": 0}, "mean_difference": -6.23, "mean_absolute_difference_as_percent_of_the_mean_size": 3.6, "mean_absolute_difference_in_changes_between_members_as_percent_of_their_mean_size": 5.3}, "LC-ωPBE-D3(BJ) against ωB97M-V": {"on_each_member's_sign": {"agree": 4, "disagree": 0}, "on_each_pair's_order": {"agree": 6, "disagree": 0}, "mean_difference": 15.7, "mean_absolute_difference_as_percent_of_the_mean_size": 9.0, "mean_absolute_difference_in_changes_between_members_as_percent_of_their_mean_size": 4.9}, "ωB97M-V in C-PCM against ωB97M-V": {"on_each_member's_sign": {"agree": 4, "disagree": 0}, "on_each_pair's_order": {"agree": 6, "disagree": 0}, "mean_difference": 1.75, "mean_absolute_difference_as_percent_of_the_mean_size": 1.0, "mean_absolute_difference_in_changes_between_members_as_percent_of_their_mean_size": 3.9}, "CCSD(T) against ωB97M-V": {"on_each_member's_sign": {"agree": 3, "disagree": 0}, "on_each_pair's_order": {"agree": 3, "disagree": 0}, "mean_difference": 14.1, "mean_absolute_difference_as_percent_of_the_mean_size": 8.3, "mean_absolute_difference_in_changes_between_members_as_percent_of_their_mean_size": 8.1}}}, {"quantity": "the free energy of the whole reaction with the neutral reagent, between separate molecules with no explicit water at 25 °C, in kJ/mol", "methods_and_checks": ["Each cluster is a free molecule, whose name gives the bond that breaks after a dash, or as atoms 1 and 2 of its SMILES, and one step's rate isn't a film's etch rate. The functionals' values are def2-TZVPD single points by PySCF 2.15.1, in SMD water unless another continuum is named, on B3LYP-D4's structures, which a learned potential proposed, and with B3LYP-D4's vibrations. Any CCSD(T) is Psi4 1.11's DLPNO, with MP2's correction to the basis limit and ωB97M-V's solvation. The separate reactants are the cluster alone, and the etchant with its waters, each at 1 mol/L but for water, which is pure.", "Against eight measured equilibria, ωB97M-V's net reactions are 28 kJ/mol (109%) too favourable for the four in which HF replaces a borate's OH, and 6 (47%) off on average for the rest."], "members": [{"member": "SiH₂(SiH₃)–SiH₃", "ωB97M-V": -72.9, "PBE0-D3(BJ)": -51.1, "r²SCAN-D4": -63.9, "LC-ωPBE-D3(BJ)": -58.8, "CCSD(T)": -66.5, "ωB97M-V in C-PCM": -77.0}, {"member": "SiH₂(GeH₃)–GeH₃", "ωB97M-V": -59.7, "PBE0-D3(BJ)": -43.1, "r²SCAN-D4": -55.2, "LC-ωPBE-D3(BJ)": -50.8, "CCSD(T)": -54.7, "ωB97M-V in C-PCM": -63.8}, {"member": "GeH₂(SiH₃)–SiH₃", "ωB97M-V": -3.8, "PBE0-D3(BJ)": 12.1, "r²SCAN-D4": 2.0, "LC-ωPBE-D3(BJ)": 5.4, "CCSD(T)": 4.0, "ωB97M-V in C-PCM": -3.7}, {"member": "GeH₂(GeH₃)–GeH₃", "ωB97M-V": 8.3, "PBE0-D3(BJ)": 20.3, "r²SCAN-D4": 10.3, "LC-ωPBE-D3(BJ)": 12.8, "CCSD(T)": 15.0, "ωB97M-V in C-PCM": 9.5}], "agreement": {"margin": 4.0, "all methods": {"on_each_member's_sign": {"agree": 3, "disagree": 0, "too_close_to_tell": 1}, "on_each_pair's_order": {"agree": 6, "disagree": 0}}, "PBE0-D3(BJ) against ωB97M-V": {"on_each_member's_sign": {"agree": 3, "disagree": 0, "too_close_to_tell": 1}, "on_each_pair's_order": {"agree": 6, "disagree": 0}, "mean_difference": 16.6, "mean_absolute_difference_as_percent_of_the_mean_size": 45.8, "mean_absolute_difference_in_changes_between_members_as_percent_of_their_mean_size": 10.1}, "r²SCAN-D4 against ωB97M-V": {"on_each_member's_sign": {"agree": 3, "disagree": 0, "too_close_to_tell": 1}, "on_each_pair's_order": {"agree": 6, "disagree": 0}, "mean_difference": 5.33, "mean_absolute_difference_as_percent_of_the_mean_size": 14.7, "mean_absolute_difference_in_changes_between_members_as_percent_of_their_mean_size": 7.4}, "LC-ωPBE-D3(BJ) against ωB97M-V": {"on_each_member's_sign": {"agree": 3, "disagree": 0, "too_close_to_tell": 1}, "on_each_pair's_order": {"agree": 6, "disagree": 0}, "mean_difference": 9.18, "mean_absolute_difference_as_percent_of_the_mean_size": 25.4, "mean_absolute_difference_in_changes_between_members_as_percent_of_their_mean_size": 9.7}, "CCSD(T) against ωB97M-V": {"on_each_member's_sign": {"agree": 3, "disagree": 0, "too_close_to_tell": 1}, "on_each_pair's_order": {"agree": 6, "disagree": 0}, "mean_difference": 6.48, "mean_absolute_difference_as_percent_of_the_mean_size": 17.9, "mean_absolute_difference_in_changes_between_members_as_percent_of_their_mean_size": 2.9}, "ωB97M-V in C-PCM against ωB97M-V": {"on_each_member's_sign": {"agree": 3, "disagree": 0, "too_close_to_tell": 1}, "on_each_pair's_order": {"agree": 6, "disagree": 0}, "mean_difference": -1.72, "mean_absolute_difference_as_percent_of_the_mean_size": 6.6, "mean_absolute_difference_in_changes_between_members_as_percent_of_their_mean_size": 6.7}}}]}